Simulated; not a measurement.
{"formula": "TiVGeC", "space_group": "P-3m1", "property": "optical response and colour of a metal", "method": {"name": "r²SCAN", "program": "dft", "known_error": "In our tests on 21 metals, its reflectance near 633 nm missed the measured one by 4 percentage points in the median, but by 19 to 28 in copper, TiN and AuAl₂, and in an earlier test by 38 in VN."}, "notes": ["The spectrum is that of independent particles, without local fields or spin–orbit coupling. The free electrons' damping isn't calculated, but taken as 0.1 eV. The transitions between bands are smeared by 0.1 eV, and their lifetimes, which would smooth peaks and dips, are left out.", "A reflectance is a flat surface's at normal incidence, and the colour is that of its mirror reflection in daylight. They and ε are means over polarisations. The film is free-standing and has that mean ε, and the sunlight is AM1.5G. The sphere is far smaller than the wavelength, and a value for a range is a mean over photon energy.", "The lowest plasmon is taken as the first energy at which ε₁ rises through zero with an ε₂ under 2, or under 5 if that zero is sharp. The strongest peak of energy loss can lie far higher. Over 8 eV ε₁ often grazes zero, so the plasmon can be many eV wide, and another zero could have counted. Its energy hasn't been tested against measurement."], "structure": {"cell": {"a": 3.042, "c": 12.472}, "sites": [["Ti", "2d", "1/3", "2/3", 0.0935], ["V", "2d", "1/3", "2/3", 0.4162], ["Ge", "2d", "1/3", "2/3", 0.7402], ["C", "1a", 0, 0, 0], ["C", "1b", 0, 0, 0.5]], "relaxed_in": "r²SCAN", "starting_structure": "a calculated one, made by putting other elements into a structure from the Materials Project or the Crystallography Open Database and relaxing it with the learned potential PET-OMat"}, "values": {"unscreened_plasma_energy_of_free_electrons_eV": 4.0, "least_unscreened_plasma_energy_over_polarisations_eV": 2.89, "polarisation_of_plasmon_and_onset": "across c", "lowest_plasmon_eV": 20.98, "interband_onset_eV": null, "reflectance_percent": {"450 nm": 46, "550 nm": 46, "633 nm": 49, "650 nm": 50}, "permittivity_at_633_nm": {"ε1": 2.8, "ε2": 18}, "interband_ε2": {"0.5 eV": 51, "0.75 eV": 43, "1 eV": 39, "1.25 eV": 26, "1.5 eV": 24, "2 eV": 17, "3 eV": 16, "5 eV": 15}, "colour_CIELAB": {"L*": 74, "a*": 3, "b*": 0, "C*": 3}, "sunlight_absorbed_by_an_opaque_piece_percent": 45, "daylight_through_a_10_nm_film_percent": 27, "width_of_hyperbolic_range_eV": 0.0, "absorption_of_a_small_sphere_in_water_um2_per_um3": {"400 to 700 nm": 13, "700 to 1350 nm": 5.6}, "mean_interband_ε2_from_800_to_2500_nm": 35}, "ground_state": {"method": "r²SCAN", "program": "dft", "energy_above_hull_meV_per_atom": 3, "magnetic_order": "none"}, "notes_on_the_results": {"notes": ["The free electrons' plasma energy is 4.00 eV (4.5 across c and 2.9 along c). The plasmon is given for light polarised across c, where the crystal conducts best. That polarisation's ε₁ first rises through zero at 1.57 eV, but with an ε₂ of 20 that is too damped to count as a plasmon. The lowest zero that is sharp, or has little loss, is the plasmon at 20.98 eV.", "For light polarised across c, the ε₂ of the transitions between bands is already over 1 at 0.3 eV, the lowest energy that is looked at, so no onset is given. A clear window, in which it stays under 1 just above the plasmon, is looked for only where the plasmon lies under 5 eV.", "At 633 nm, by axis, ε is 4.7 + 17i across c and −1.0 + 18i along c. Depending on the polarisation, it reflects 47% across c and 53% along c, a contrast of 6 points.", "The absorption of a small sphere of it in water has no strong, clear peak between 0.5 and 5 eV, but rises to 32 μm² per μm³ by 5 eV. The sphere's plasmon needs ε₁ near −3.5 and a small ε₂.", "From 4.66 eV to 5.60 eV, ε₁ is negative for one polarisation and positive for another, and that is the widest of several such stretches. But to count as hyperbolic it has to be larger in size than ε₂ in both, and no such range is 0.05 eV wide. Within that stretch it comes nearest at 5.19 eV, where ε is −3.8 + 14i across c and 4.3 + 16i along c."]}, "run_times": {"this_property": ["r²SCAN single point with independent-particle optics (8 atoms, 784 k-points, 53 empty bands, k·p interpolation between the k-points): 16 min on 4 vCPUs (Intel Xeon 6975P-C)."]}}